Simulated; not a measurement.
{"formula": "K2BaPbBi2", "space_group": "Pmc2_1", "property": "spin–orbit splittings at the band edges", "method": {"name": "r²SCAN with spin–orbit coupling", "program": "dft", "known_error": "In our tests on 11 semiconductors with no atom heavier than tellurium, r²SCAN's split-off energies were typically 5% under the measured ones (in Carrier and Wei, arXiv:cond-mat/0403409), while its gaps are usually too narrow, and its spin splittings have had only one test against measurement (Sakano et al., arXiv:1205.3005)."}, "notes": ["The bands, and so the gap, were made self-consistent with spin–orbit coupling, with no atom moved.", "The remaining notes are on the crystal's structure and ground state.", "Without spin–orbit coupling, the gap in r²SCAN+rVV10 of a compound of Pb, Bi or Po can be far wider than the real one, as it is in PbTe and Bi₂Te₃.", "With spin–orbit coupling a gap in r²SCAN+rVV10 is usually too narrow, so it needn't be nearer the real one than the gap without."], "structure": {"cell": {"a": 5, "b": 10.104, "c": 9.482}, "sites": [["K", "2a", 0, 0.1883, 0], ["K", "2b", 0.5, 0.0806, 0.3253], ["Ba", "2a", 0, 0.4333, 0.4106], ["Pb", "2b", 0.5, 0.2981, 0.7426], ["Bi", "2a", 0, 0.144, 0.6085], ["Bi", "2b", 0.5, 0.4144, 0.1271]], "relaxed_in": "r²SCAN+rVV10", "starting_structure": "a calculated one from the Alexandria database"}, "values": {"r²SCAN_gap_without_the_coupling_eV": 0.25, "r²SCAN_gap_with_the_coupling_eV": 0.0}, "ground_state": {"method": "r²SCAN+rVV10", "program": "dft", "energy_above_hull_meV_per_atom": 12, "magnetic_order": "none"}, "notes_on_the_results": {"notes": ["With the coupling any gap is under 0.05 eV in this functional, so there are no band edges to tell of.", "The remaining notes are on the crystal's structure and ground state.", "Spin–orbit coupling takes the ground state's density of states at the Fermi level from 0.00 to 0.06 per eV per atom."]}, "run_times": {"this_property": ["r²SCAN single point, 2 runs (12 atoms): 19 s (24 k-points) and 44 s (90 k-points) on 4 vCPUs (Intel Xeon).", "r²SCAN single point with band energies, 3 runs (12 atoms, 54 k-points): from 22 s (bands at 33 k-points) to 41 s (bands at 91 k-points) on 16 vCPUs (Intel Xeon), summing to 95 s.", "r²SCAN single point with band energies (12 atoms, 54 k-points, bands at 10 k-points): 42 s on 4 vCPUs (Intel Xeon).", "r²SCAN+SOC single point with band energies (12 atoms, 32 k-points, with a search for the band edges over many further k-points): 3.9 min on 16 vCPUs (Intel Xeon).", "Together these used 94 vCPU-minutes."]}}